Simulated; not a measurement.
{"formula": "Sr4Mn3O8Cl2", "space_group": "I4/mmm", "property": "orbital make-up of the electronic states", "method": {"name": "r²SCAN+U (U = 1.7 eV on Mn), with Löwdin's projections of the states", "program": "our DFT code", "known_error": "In our tests on eleven compounds of Cr to Ni, VASP's U, which acts on other orbitals than our DFT code's, gave the d states 1 to 9 points more of the valence edge, in one made the lowest empty state another band's, and moved the d states' centre up by up to 0.4 eV and the anion's p down by up to 0.6 in the five where those were compared, while another choice of orbitals often changes a share by 10 to 60% of itself."}, "notes": ["Our DFT code projects the states on free atoms' orbitals, made orthogonal by Löwdin's method, and our own script averages over energy, so counts and shares are approximate.", "A shell's centre is the mean energy of the middle 80% of its filled states, over all its element's atoms, and its marks are the means around their 10% and 90% points. Its count includes its share of the bonds, so a formally empty shell has one too.", "What a shell has below the lowest energy that is counted, as in the 2s bands of N, O and F, is left out, so its count can be short.", "Energies are from the valence-band top, and states are counted down to −12 eV. A shell may have gaps between its marks, so its centre is a mean and needn't be a level. Weight in a distant band can pull a mark far out, and the centre too.", "The U lowers the filled states of the shell that it acts on and raises the empty ones, so these figures depend on its size.", "The shares of the highest filled and the lowest empty state are means over any states that are degenerate with them. Those within 0.3 eV can differ, since a flatter band nearby can outweigh that state.", "The rest of the states lies in shells that aren't named, such as most elements' outer s, or in no orbital, as between the atoms. Most metals' empty p shells aren't projected on, so their neighbours' counts and shares take in part of that weight.", "The empty d shell of Sr is projected on for the shares, and not for the counts.", "The d shell of Sr is wide enough to take in part of the neighbours' states, so its weight in the filled states can be too high.", "The remaining notes are on the crystal's structure and ground state.", "In our tests on oxides, the gap in r²SCAN with a U missed measured ones by 0.5 eV on average, and was about as often too wide as too narrow.", "r²SCAN+U can choose the wrong magnetic order, or give one to a crystal that really has none."], "caution": "The crystal's structure or ground state is in some doubt; see the notes after the results.", "structure": {"cell": {"a": 3.834, "c": 32.797}, "sites": [["Sr", "4e", 0, 0, 0.323], ["Sr", "4e", 0, 0, 0.4427], ["Mn", "2a", 0, 0, 0], ["Mn", "4e", 0, 0, 0.1189], ["O", "4c", 0, 0.5, 0], ["O", "4e", 0, 0, 0.0585], ["O", "8g", 0, 0.5, 0.127], ["Cl", "4e", 0, 0, 0.2146]], "relaxed_in": "r²SCAN+U (U = 1.7 eV on Mn)", "starting_structure": "a calculated one from the Materials Project"}, "values": {"filled_shells": {"Mn 3d": {"electrons_per_atom": 4.9, "centre_eV": -4.07, "lower_mark_eV": -5.7, "upper_mark_eV": -1.2}, "O 2p": {"electrons_per_atom": 5.2, "centre_eV": -2.91, "lower_mark_eV": -5.4, "upper_mark_eV": -1.0}, "Cl 3p": {"electrons_per_atom": 5.7, "centre_eV": -3.52, "lower_mark_eV": -4.5, "upper_mark_eV": -2.6}}, "shares_within_0.3_eV_of_the_valence_band_top_percent": {"O 2p": 55, "Mn 3d": 37, "Cl 3p": 3, "Sr 4d": 1, "the rest": 4}, "shares_within_0.3_eV_of_the_conduction_band_bottom_percent": {"Mn 3d": 79, "O 2p": 13, "Sr 4d": 1, "the rest": 8}, "shares_of_the_highest_filled_state_percent": {"O 2p": 60, "Mn 3d": 34, "Cl 3p": 1, "the rest": 4}, "shares_of_the_lowest_empty_state_percent": {"Mn 3d": 85, "O 2p": 6, "Sr 4d": 1, "the rest": 9}}, "ground_state": {"method": "r²SCAN+U", "program": "our DFT code", "energy_above_hull_meV_per_atom": 0, "magnetic_order": "antiferromagnetic"}, "notes_on_the_results": {"notes": ["The remaining notes are on the crystal's structure and ground state.", "The electrons with a U may settle in several states, and this is the lowest that a search found in this cell."]}, "run_times": {"this_property": ["Our DFT code, r²SCAN+U single point with density of states, 2 runs (34 atoms, 6×6×6 k-mesh, 1,210-point k-mesh for the density of states, spin-polarised): 3.1 to 3.4 min each on 16 vCPUs (AMD EPYC).", "Of these, the runs added for the analysis of the shells (methods run: r²SCAN+U) used 55 vCPU-minutes.", "Of these, the runs added for the analysis of the band edges (methods run: r²SCAN+U) used 49 vCPU-minutes.", "A calculation may also rest on runs that weren't added for it."]}}